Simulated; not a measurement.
{"material": "amorphous Ta₇₃Hf₁₉Nb₈ oxide", "nominal_atomic_percent": {"Hf": 5.58, "Nb": 2.35, "O": 70.63, "Ta": 21.44}, "how_its_cells_were_made": "The learned potential PET-MAD-S 1.6 cooled 6 melts of about 101 atoms (starting temperature 4100 to 4500 K) at 90 to 99 K/ps, with its pressure corrected to DFT's, to 45% of their starting temperature, and then to 300 K in a few ps. VASP, in r²SCAN+rVV10 without spin, then relaxed each glass's atoms and volume at 0 K. Springs kept the hot anions from pairing. So fast a quench leaves more disorder than a real glass has, and the composition may really crystallise or unmix.", "cell": "Number 4 of 5. One cell's values scatter about the glass's.", "atoms_in_the_cell": {"Hf": 6, "Nb": 2, "O": 72, "Ta": 22}, "structure": {"method": "A learned potential's quench, last relaxed in r²SCAN+rVV10 by our DFT code.", "cubic_cell_side_angstrom": 11.27, "positions_angstrom": {"Hf": [[4.92, 7.28, 0.06], [5.56, 11.23, 3.7], [3.27, 9.56, 9.41], [3.01, 8.89, 5.66], [6.81, 6.94, 7.95], [8.34, 0.23, 1.57]], "Nb": [[10.98, 10.75, 10.34], [10.83, 3.06, 10.08]], "O": [[0.22, 0.98, 7.75], [6.47, 0.51, 2.11], [8.53, 7.38, 4.01], [9.88, 11.25, 5.94], [5.5, 3.15, 7.95], [5.11, 10.49, 8.22], [3.9, 7.15, 5.54], [5.98, 9.29, 3.3], [3.63, 0.24, 2.93], [1.88, 5.27, 5.05], [5.2, 9.17, 10.3], [3.73, 3.93, 3.09], [7.85, 10.55, 11.06], [6.36, 3.91, 10.5], [1.0, 5.94, 0.18], [3.31, 0.35, 9.42], [3.11, 11.08, 0.49], [8.45, 2.02, 0.71], [1.29, 10.99, 5.61], [2.25, 5.93, 7.76], [2.98, 7.61, 10.15], [4.76, 1.85, 4.42], [10.42, 11.04, 0.94], [4.65, 5.72, 1.24], [6.7, 7.7, 0.94], [6.19, 6.53, 3.28], [1.04, 8.32, 5.72], [0.3, 7.32, 9.05], [5.62, 4.5, 4.73], [7.27, 2.6, 5.04], [8.94, 6.82, 7.9], [0.78, 3.29, 6.47], [10.27, 8.93, 11.01], [9.66, 8.62, 6.11], [8.76, 1.93, 7.1], [4.64, 10.23, 5.47], [5.02, 5.62, 7.62], [10.16, 2.83, 4.72], [8.62, 9.4, 2.13], [1.33, 10.05, 9.99], [5.73, 1.12, 6.78], [4.0, 2.62, 9.92], [1.15, 9.3, 1.41], [7.37, 6.1, 6.19], [8.94, 4.9, 1.37], [10.5, 7.23, 1.96], [9.67, 6.4, 10.71], [0.92, 1.45, 10.51], [9.88, 1.11, 9.66], [6.6, 3.79, 1.93], [0.15, 4.74, 2.95], [9.08, 3.75, 10.04], [10.13, 9.95, 8.78], [3.09, 1.41, 7.21], [3.72, 3.69, 6.16], [3.38, 5.09, 10.0], [1.68, 2.23, 4.37], [10.88, 9.64, 3.57], [2.65, 9.26, 3.73], [3.97, 8.52, 1.37], [7.71, 8.41, 9.37], [10.35, 5.55, 5.51], [9.03, 0.79, 3.36], [7.16, 11.15, 5.09], [11.09, 3.57, 0.52], [6.15, 0.83, 9.76], [6.41, 8.55, 6.92], [5.89, 6.3, 9.76], [2.91, 9.12, 7.62], [7.72, 10.77, 7.97], [0.65, 4.33, 9.34], [2.66, 2.25, 1.4]], "Ta": [[7.87, 3.7, 0.36], [10.53, 9.08, 1.73], [10.79, 5.43, 1.32], [5.0, 4.53, 9.32], [5.52, 3.0, 5.85], [1.71, 6.17, 9.68], [2.74, 1.47, 10.94], [6.2, 10.4, 6.56], [6.78, 10.12, 9.68], [5.4, 4.9, 2.77], [7.17, 8.05, 2.71], [1.47, 1.49, 6.43], [9.01, 6.85, 5.75], [11.11, 9.66, 5.37], [2.85, 9.8, 1.99], [8.84, 1.57, 5.02], [4.83, 1.28, 8.55], [3.31, 5.54, 6.32], [9.74, 7.69, 9.5], [9.52, 0.45, 7.85], [3.15, 2.17, 3.25], [0.29, 4.25, 4.88]]}}, "density": {"method": "The volume that VASP's r²SCAN+rVV10 gave after the learned potential's quench.", "known_error": "It was 4% from the measured density (root mean square) in 45 oxide glasses and dense films.", "g_per_cm3": 7.41}, "thermal_conductivity": {"method": "Calculated by the harmonic theory of Allen and Feldman, in r²SCAN+rVV10 without spin, by our plane-wave PAW DFT code. That relaxed the cell's atoms again at its volume, to 0.003 eV/Å, and found its force constants by perturbation theory, at 500 eV and Γ. They were interpolated to 4×4×4 wavevectors, with the long-ranged forces of the Born charges. A mode's diffusivity sums its couplings to the others by the heat flux, and we gave that sum's delta function a Gaussian's standard deviation of 1 meV, which is four spacings of the lower half of the modes. The modes have Bose–Einstein statistics, and the structure is frozen at every temperature. Anharmonicity, the long free paths of sound waves, any electrons' heat and a film's interfaces are left out.", "known_error": "It usually reads low, and it failed its check on films. For about 55 bulk oxide glasses at room temperature, it gave a median 0.8 of the measured value, and 0.65 to 1.1 for eight in ten. About a quarter of those were measured as diffusivities, which we multiplied by our own heat capacities. For 19 oxide and nitride films the median was 0.8 too, but that range was 0.5 to 1.6, and it predicted the changes between one laboratory's films no better than assuming none. In–Zn and In–Ga–Zn oxides read 0.45 to 0.75, and no oxide of Hf or Zr could be checked. Other temperatures are nearly unchecked, and the cold values can be much lower still, as Si₃N₄'s was at 100 K.", "at_300_k_w_per_m_k": 0.688, "along_x_y_and_z_at_300_k_w_per_m_k": [0.679, 0.661, 0.724], "by_temperature_w_per_m_k": {"100 K": 0.375, "150 K": 0.495, "200 K": 0.58, "250 K": 0.642, "300 K": 0.688, "400 K": 0.75, "500 K": 0.786, "600 K": 0.809}}, "dielectric_response": {"method": "Perturbation theory in r²SCAN+rVV10 by our DFT code, on a shifted 2×2×2 mesh, with the ions' part from the harmonic modes at Γ. One soft mode can dominate that part in a cell.", "known_error": "These weren't themselves checked against measurements. In 356 oxide cells both constants were a median 2% above those of a method in VASP, whose static constant erred by about 25% against measured oxides. That one was 1.6 to 1.8 times too high for five of nine films with much La or Zr, and only 0.4 to 0.6 of the four highest measured constants, those of Nb₂O₅, SrTa₂O₆, LaLuO₃ and a bismuth borate.", "electronic_dielectric_constant": 4.24, "static_dielectric_constant": 20.3, "mean_born_charges_e": {"Hf": 5.51, "Nb": 5.19, "O": -2.51, "Ta": 6.23}}, "notes_on_the_results": {"remarks": ["One melt gave no relaxation. The relaxation stalled."]}, "run_times": ["r²SCAN+rVV10 relaxation, perturbation theory with a field and Allen–Feldman sums in our DFT code (102 atoms): 713 s on 16 vCPUs (AMD EPYC)."]}